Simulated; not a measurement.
{"formula": "Y3IrIn5", "space_group": "P-62m", "property": "plasma frequency and Fermi velocity", "method": {"name": "r²SCAN", "program": "The DFT code and BoltzTraP2 26.3.1", "known_error": "In our tests on 28 metals, its plasma frequencies missed the measured ones by 13% in the median and were mostly too high, most of all in the magnets Fe and FeSn, at 1.7 and 2.6 times the measured."}, "notes": ["BoltzTraP2 interpolated the bands from 540 irreducible k-points. The sums over the Fermi surface are at 300 K, without spin–orbit coupling. The plasma frequency is Drude's, unscreened. All electrons are taken to have one mean free path λ, which isn't calculated. Correlations that make electrons heavier are left out."], "structure": {"cell": {"a": 7.457, "c": 4.491}, "sites": [["Y", "3f", 0.391, 0, 0], ["Ir", "1a", 0, 0, 0], ["In", "2d", "1/3", "2/3", 0.5], ["In", "3g", 0.7627, 0, 0.5]], "relaxed_in": "r²SCAN", "starting_structure": "a calculated one from the Alexandria database"}, "values": {"plasma_frequency_eV": 3.05, "rms_fermi_velocity_1e5_m_per_s": 5.3, "resistivity_times_mean_free_path_1e-16_ohm_m2": 28.9, "lowest_plasma_frequency_eV": 2.79, "highest_plasma_frequency_eV": 3.17, "resistivity_times_mean_free_path_along_best_axis_1e-16_ohm_m2": 27.9, "resistivity_times_mean_free_path_along_worst_axis_1e-16_ohm_m2": 31.0}, "ground_state": {"method": "r²SCAN", "program": "dft", "energy_above_hull_meV_per_atom": 0, "magnetic_order": "none"}, "notes_on_the_results": {"notes": ["The plasma frequency is 3.17 eV in the ab plane and 2.79 along c, with a root mean square of 3.05. On their own k-mesh, these sums have 0.30 states per eV and atom at the Fermi level.", "The resistivity times λ is 27.9 × 10⁻¹⁶ Ω m² in the ab plane and 31.0 along c, with a harmonic mean of 28.9."]}, "run_times": {"this_property": ["r²SCAN single point with band energies, 2 runs (9 atoms, 243 k-points): 20 s (bands at 48 k-points) and 32 s (bands at 96 k-points) on 4 vCPUs.", "r²SCAN single point with band energies, 5 runs (9 atoms, 243 k-points): from 15 s (bands at 220 k-points) to 26 s (bands at 540 k-points) on 16 vCPUs (AMD EPYC), summing to 1.8 min.", "BoltzTraP2, band interpolation and Boltzmann transport, 4 runs (9 atoms): from 5 s (7 bands, 48 irreducible k-points) to 7 s (8 bands, 540 irreducible k-points) on 4 vCPUs (AMD EPYC), summing to 23 s.", "Together these used 34 vCPU-minutes."]}}